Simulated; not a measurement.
{"material": "amorphous Si₅₅Ta₄₅ oxynitride with 18% N", "family": "silicate, aluminate and oxynitride glasses", "design": {"Al": 0, "Mg": 0, "Sr": 0, "La": 0, "Y": 0, "Sc": 0, "Ta": 45, "Ti": 0, "nitrogen": 18}, "nominal_atomic_percent": {"Si": 18.08, "Ta": 14.8, "O": 55.04, "N": 12.08}, "method": "A learned potential (a NEP fitted to r²SCAN) cooled 16 melts of about 401 atoms from 3759 K at 7 K/ps in LAMMPS. Anions were kept from pairing in the melts, and any percentage of N in the name is of the anions. The densities and neighbours are the potential's, at 300 K, over the 16 that stayed amorphous. The mean coordination counts the anions around a cation, which lie within 2.1 Å of Si and 2.6 Å of Ta, or 0.1 Å more for nitrogen. The neighbours are counted in the same way. The rest are means over small cells, which the potential quenched faster. r²SCAN in the DFT code relaxed the atoms without spin, in a cell whose volume the potential had set, and HSE06 was run on the result. A gap lies between a cell's highest filled and lowest empty levels at Γ, so tail and defect states count. The formation energy is from the elements' crystals and O₂ and N₂ molecules, with no correction. The quench is many orders of magnitude faster than any real melt's, and the glass has no hydrogen or pores, so a deposited film may be denser or lighter. This composition may crystallise, unmix or lose nitrogen when it is really melted.", "check_against_measurements": {"summary": "This method's density was compared with 56 measurements on bulk silicate, aluminate and oxynitride glasses, of which 23 were new after the potential's last refit. It was 4% low on average and 11% low at worst, in the only glass with Ta, and a change between two glasses was off by 3.7% (root mean square). Only one glass had Ti, and every one with nitrogen also had Mg, Sr, Sc, Y or La. The number density is the same quantity over the known mean mass, so it has the same errors. No deposited film was compared, and nor was any gap, formation energy or coordination number.", "properties": {"density": {"bar": "met", "least_change_taken_as_resolved": "8%"}, "number density": {"bar": "met", "least_change_taken_as_resolved": "8%"}}}, "density_g_per_cm3": {"mean": 4.654, "standard_error": 0.02}, "atoms_per_nm3": {"mean": 66.179, "standard_error": 0.316}, "mean_coordination": {"mean": 4.497, "standard_error": 0.011}, "formation_energy_ev_per_atom": {"mean": -2.512, "standard_error": 0.001}, "r2scan_gap_ev": {"mean": 2.791, "standard_error": 0.093}, "hse06_gap_ev": {"mean": 3.659, "standard_error": 0.1}, "each_glass_density_g_per_cm3": [4.671, 4.623, 4.582, 4.656, 4.582, 4.61, 4.733, 4.622, 4.565, 4.798, 4.657, 4.673, 4.698, 4.547, 4.834, 4.612], "neighbours": {"Si": {"O": {"number": 3.27, "distance_angstrom": 1.629}, "N": {"number": 0.731, "distance_angstrom": 1.721}}, "Ta": {"O": {"number": 3.736, "distance_angstrom": 1.972}, "N": {"number": 1.367, "distance_angstrom": 2.014}}}, "small_cells": {"asked": 6, "relaxed": 6, "with_hse06": 6, "whose_relaxation_ended_early": 0, "with_crystalline_order": 0}, "run_times": ["a learned potential's quench at 7 K/ps in LAMMPS, 4 melts to a run, 4 runs (401 to 402 atoms): 3,228 to 3,388 s each on 4 vCPUs (AMD EPYC).", "a learned potential's quench of 6 small cells in LAMMPS (82 atoms): 181 s on 4 vCPUs (AMD EPYC).", "r²SCAN relaxation, 6 runs (82 atoms): 61 to 123 s each on 16 vCPUs (AMD EPYC, Intel Xeon).", "r²SCAN single point, 6 runs (82 atoms): 7 to 10 s each on 16 vCPUs (AMD EPYC, Intel Xeon).", "HSE06 single point, 6 runs (82 atoms): 21 to 37 s each on 16 vCPUs (Intel Xeon)."]}